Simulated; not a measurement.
{"formula": "CuAmW2O8", "space_group": "P-1", "property": "relaxed structure and formation energy", "method": {"name": "r²SCAN", "program": "dft", "known_error": "On compounds of Pa to Cm in our tests, with or without rVV10, it missed over 50 measured formation enthalpies by 0.07 to 0.08 eV per atom and 147 volumes by 2.2% on average."}, "notes": ["DFT took every step of the relaxation. No distortion of lower symmetry was looked for, except any that an order of spins or orbitals brings, so the crystal may be unstable against one.", "The values with spin–orbit coupling rest on a further run, with no atom moved and the spins started along c. All the others leave it out. With Pa to Cm we haven't tested the coupling's effect on the formation energy against measurement, and it can differ much between functionals and between programs.", "The hull is built from a list of measured and predicted phases of these elements, in the same method. Most of those were relaxed by a learned potential and then loosely by DFT, which in a few left the potential's cell as it was.", "In our tests the cohesive energies of 22 transition metals missed by 0.4 eV per atom on average, and a compound carries its elements' errors in proportion.", "In our tests the cohesive energies of Th to Cm missed by up to 1 eV per atom.", "The density takes Am's mass number as 243.", "A label such as W1 counts that element's sites, in the structure's order.", "Nearly all the compounds of Am from which the hull is built are copies of like elements' compounds, so a missing competing phase is likelier than usual.", "r²SCAN binds monovalent Cu in oxides too weakly against divalent Cu and the metal, by about 0.1 eV for each Cu atom in our test against measurement. So it makes Cu₂O unstable against CuO and Cu, though the real one is stable.", "A partly filled 5f shell has several states in r²SCAN, and a calculation can end in one that is up to 0.1 eV per atom above the lowest, with another gap and another ranking of the magnetic orders. In our tests against measurement, r²SCAN bound trivalent americium too weakly, by about 0.8 eV for each Am atom, and tetravalent by 0.4. So it can make americium divalent where it really isn't.", "The moments on americium are the spins alone, without the orbital moment. In trivalent americium, the usual kind, the orbital moment cancels the spin, so americium may really have no moment.", "Americium has no stable isotope, so this crystal is radioactive.", "Its two gaps alone don't show whether spin–orbit coupling has inverted the bands.", "r²SCAN can choose the wrong magnetic order, or give one to a crystal that really has none."], "caution": "Some of these results are doubtful; see the notes after them.", "values": {"formation_energy_eV_per_atom": -2.336, "energy_above_hull_meV_per_atom": 7, "cohesive_energy_eV_per_atom": 6.07, "band_gap_eV": 0.23, "gap_is_direct": false, "least_direct_gap_eV": 0.26, "density_g_per_cm3": 8.44, "volume_Å3_per_atom": 13.15, "magnetic_order": "antiferromagnetic", "kind_of_order_is_decided_in_this_method": false, "net_moment_μB_per_formula_unit": 0.0, "formation_energy_with_spin_orbit_eV_per_atom": -2.338, "band_gap_with_spin_orbit_eV": 0.34, "dimensions_of_bonding": 3, "is_polar": false, "nearest_neighbours_Å": {"W–O": 1.75, "Cu–O": 1.87, "Am–O": 2.34}, "neighbours": {"Cu": "3 O (1 at 1.87, 1 at 1.92 and 1 at 2.07 Å) [CuO₃, with angles of 103, 109 and 144°]", "Am": "8 O at 2.34 to 2.62 Å", "W1": "6 O (3 at 1.79 to 1.81 and 3 at 2.04 to 2.18 Å) [WO₆ octahedron, uneven bonds, angles 72 to 106°]", "W2": "6 O (5 at 1.75 to 2.04 and 1 at 2.41 Å) [WO₆ octahedron, uneven bonds, angles 73 to 106°]", "O1 and O4": "1 W at 1.80 to 1.81 Å, 1 Cu at 1.87 to 2.07 Å (W–O–Cu 108 to 156°) and 1 Am at 2.45 to 2.56 Å", "O2": "2 W at 1.97 and 2.04 Å (107° apart) and 1 Am at 2.39 Å", "O3": "1 W at 1.81 Å and 2 Am at 2.45 and 2.62 Å", "O5 and O7": "1 W at 1.75 to 1.79 Å and 1 Am at 2.34 to 2.47 Å", "O6": "2 W at 1.86 and 2.18 Å (113° apart) and 1 Am at 2.46 Å", "O8": "1 Cu at 1.92 Å and 3 W (1 at 2.04, 1 at 2.11 and 1 at 2.41 Å)"}, "shortest_distances_of_other_pairs_Å": {"Cu–W": 3.13, "W–W": 3.23, "Cu–Am": 3.33, "Am–W": 3.5}, "lowest_mixture_of_other_formulas": [{"formula": "Am2W3O12", "space_group": "C2/c", "share_of_atoms": 0.708, "formation_energy_eV_per_atom": -2.672, "structure_is_by_analogy": true}, {"formula": "WO3", "space_group": "Pbcn", "share_of_atoms": 0.167, "formation_energy_eV_per_atom": -2.313, "structure_is_from": "the Materials Project"}, {"formula": "CuO", "space_group": "C2/c", "share_of_atoms": 0.083, "formation_energy_eV_per_atom": -0.771, "structure_is_from": "the Materials Project"}, {"formula": "Cu", "share_of_atoms": 0.042}], "energy_above_that_mixture_meV_per_atom": 7}, "structure": {"cell": {"a": 7.197, "b": 7.396, "c": 7.527, "alpha": 115.29, "beta": 115.45, "gamma": 91.76}, "sites": [["Cu", "2i", 0.2217, 0.1818, 0.4588], ["Am", "2i", 0.1773, 0.7804, 0.9531], ["W", "2i", 0.2731, 0.7976, 0.5343], ["W", "2i", 0.3541, 0.3972, 0.2005], ["O", "2i", 0.0551, 0.8078, 0.5945], ["O", "2i", 0.1463, 0.49, 0.3018], ["O", "2i", 0.176, 0.1409, 0.0482], ["O", "2i", 0.1993, 0.8666, 0.3157], ["O", "2i", 0.287, 0.4861, 0.0054], ["O", "2i", 0.3891, 0.668, 0.7605], ["O", "2i", 0.4713, 0.03, 0.7702], ["O", "2i", 0.4811, 0.3263, 0.5109]], "relaxed_in": "r²SCAN", "before_relaxation": {"source": "a guess, made by putting other elements into another crystal's structure, with its cell estimated from like compounds, by learned potentials and a fit to DFT's volumes", "space_group": "P-1", "cell": {"a": 7.166, "b": 7.359, "c": 7.449, "alpha": 114.54, "beta": 115.29, "gamma": 92.01}, "sites": [["Cu", "2i", 0.2229, 0.1719, 0.4577], ["Am", "2i", 0.1827, 0.7848, 0.96], ["W", "2i", 0.2722, 0.7965, 0.5378], ["W", "2i", 0.3515, 0.3962, 0.206], ["O", "2i", 0.0547, 0.8099, 0.6033], ["O", "2i", 0.1413, 0.4901, 0.3004], ["O", "2i", 0.1744, 0.1375, 0.0485], ["O", "2i", 0.1948, 0.8605, 0.3078], ["O", "2i", 0.289, 0.4948, 0.0132], ["O", "2i", 0.3874, 0.6711, 0.7628], ["O", "2i", 0.4674, 0.0355, 0.7669], ["O", "2i", 0.478, 0.3261, 0.5055]]}}, "notes_on_the_results": {"notes": ["The lowest orders that were compared lie within 1 meV per magnetic atom of each other, so in this method the crystal would order only below about 10 K, if at all, unless other pairs of spins couple more strongly.", "Through its 3 O, Cu shares corners with 2 Am and 5 W. Through its 8 O, Am shares edges with 1 Am and 2 W, and corners with 2 Cu and 6 W. Through its 6 O, W1 shares edges with 1 Am and 2 W, and corners with 3 Cu and 3 Am. Through its 6 O, W2 shares edges with 1 Am and 3 W, and corners with 2 Cu and 3 Am.", "The formation energy is relative to fcc Cu, distorted double hcp Am (antiferromagnetic in r²SCAN, unlike the real metal), bcc W and O₂ molecules.", "Another structure of this formula, one built by analogy with a form of YbCuW₂O₈, in space group P2/c, lies 13 meV per atom above the crystal.", "The relaxed crystal is itself among the listed phases, one built by analogy with a form of SmCuW₂O₈.", "The magnetic order is undecided, since the lowest states are too close to rank with confidence.", "The band gap is indirect, from the zone-boundary point k = (0, 0.5, 0) to the zone-boundary point k = (0, 0, 0.5). The least direct gap lies at the zone-boundary point k = (0, 0.5, 0). r²SCAN puts the filled 5f levels of americium too high and the empty ones too low, so the real gap may be much wider than r²SCAN's, as it was by 1.5 to 2 eV in our tests of three dioxides. Here k is in the reciprocal axes of the conventional cell."]}, "run_times": {"relaxation_and_ground_state": ["r²SCAN single point, 23 runs (spin-polarised): from 32 s (24 atoms, 48 k-points, light settings) to 3.8 min (24 atoms, 120 k-points) on 16 vCPUs, summing to 26 min.", "r²SCAN relaxation (24 atoms, 4×4×4 k-mesh, spin-polarised, 12 steps): 16 min on 16 vCPUs (Intel Xeon).", "r²SCAN single point with band energies, 4 runs (24 atoms, spin-polarised): from 98 s (48 k-points, bands at 14 k-points) to 6.2 min (120 k-points, bands at 15 k-points) on 16 vCPUs, summing to 14 min.", "r²SCAN+SOC single point with band energies, 2 runs (24 atoms, 48 k-points): 16 min (bands at 14 k-points) and 86 min (with a search for the band edges over many further k-points) on 16 vCPUs (Intel Xeon).", "Together these used 42 vCPU-hours."]}}